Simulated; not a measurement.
{"formula": "CsCr2ThO8", "space_group": "P-1", "property": "relaxed structure and formation energy", "method": {"name": "r²SCAN+U (U = 1 eV on Cr)", "program": "our DFT code", "known_error": "On oxides and halides with a U in our tests, it missed measured formation enthalpies by 0.03 eV per atom and volumes by 1% on average. Its competing phases and elements may have used any of our builds. Put on one zero, their energies agreed within 0.13 meV per atom in nine of ten, but about one magnetic run in fifty ended in another state."}, "notes": ["A learned potential took the relaxation's first steps, and DFT finished it. No distortion of lower symmetry was looked for, except any that an order of spins or orbitals brings, so the crystal may be unstable against one.", "The values with spin–orbit coupling rest on a further run, with no atom moved and the spins started along c. All the others leave it out. In our tests on ThN and ThTe, the coupling raised the formation energy by 0.01 eV per atom in our DFT code, but by 0.06 and 0.03 in VASP.", "The hull is built from a list of measured and predicted phases of these elements, in the same method. Most of those were relaxed by a learned potential and then loosely by DFT, which in a few left the potential's cell as it was.", "The energies of the metals with a U, and of O₂, F₂ and Cl₂, each have a shift that is fitted to measured formation enthalpies.", "A label such as Cs1 counts that element's sites, in the structure's order.", "The formation energy is relative to bcc Cs, Cr's fitted energy, fcc Th and O₂'s fitted energy.", "Our list of phases has no other structure of this formula, so none was compared.", "Thorium has no stable isotope, so this crystal is radioactive.", "Its gap is called direct or indirect in the zone of the magnetic cell, which is twice as large as the crystal's primitive cell and folds its bands.", "r²SCAN+U can choose the wrong magnetic order, or give one to a crystal that really has none.", "With a U, an order of the d orbitals can distort a crystal far more than it really does."], "caution": "Some of these results are doubtful; see the notes after them.", "structure": {"cell": {"a": 5.894, "b": 10.138, "c": 10.21, "alpha": 119.44, "beta": 106.72, "gamma": 90.44}, "sites": [["Cs", "1a", 0, 0, 0], ["Cs", "1e", 0.5, 0.5, 0], ["Cr", "2i", 0.1233, 0.4608, 0.2523], ["Cr", "2i", 0.3655, 0.0334, 0.7327], ["Th", "2i", 0.2561, 0.265, 0.5031], ["O", "2i", 0.0395, 0.3576, 0.0617], ["O", "2i", 0.0646, 0.4209, 0.6681], ["O", "2i", 0.0992, 0.9264, 0.6675], ["O", "2i", 0.1626, 0.3364, 0.3261], ["O", "2i", 0.3375, 0.1569, 0.6697], ["O", "2i", 0.4067, 0.571, 0.3275], ["O", "2i", 0.4409, 0.0777, 0.3345], ["O", "2i", 0.4628, 0.1259, 0.9226]], "relaxed_in": "r²SCAN+U (U = 1 eV on Cr)", "before_relaxation": {"source": "a calculated one from the Alexandria database", "space_group": "P-3m1", "cell": {"a": 5.943, "c": 8.591}, "sites": [["Cs", "1a", 0, 0, 0], ["Cr", "2d", "1/3", "2/3", 0.2689], ["Th", "1b", 0, 0, 0.5], ["O", "2d", "1/3", "2/3", 0.0792], ["O", "6i", 0.1766, 0.8234, 0.3368]]}}, "values": {"formation_energy_eV_per_atom": -2.422, "energy_above_hull_meV_per_atom": 82, "band_gap_eV": 0.5, "gap_is_direct": false, "least_direct_gap_eV": 0.54, "density_g_per_cm3": 3.96, "volume_Å3_per_atom": 20.86, "magnetic_order": "antiferromagnetic", "kind_of_order_is_decided_in_this_method": true, "net_moment_μB_per_formula_unit": 0.0, "formation_energy_with_spin_orbit_eV_per_atom": -2.424, "band_gap_with_spin_orbit_eV": 0.5, "dimensions_of_bonding": 3, "is_polar": false, "nearest_neighbours_Å": {"Cr–O": 1.59, "Th–O": 2.19, "Cs–O": 3.25}, "neighbours": {"Cs1 and Cs2": "12 O at 3.25 to 3.52 Å", "Cr1": "4 O at 1.60 to 1.75 Å [CrO₄ tetrahedron, angles 105 to 117°]", "Cr2": "4 O (1 at 1.59 and 3 at 1.66 Å) [CrO₄ tetrahedron]", "Th": "6 O at 2.19 to 2.39 Å [ThO₆ octahedron, angles 84 to 100°]", "O1 and O8": "1 Cr at 1.59 to 1.60 Å and 3 Cs at 3.35 to 3.52 Å", "O2, O3, O4, O5, O6 and O7": "1 Cr at 1.66 to 1.75 Å, 1 Th at 2.19 to 2.39 Å and 1 Cs at 3.25 to 3.36 Å"}, "shortest_distances_of_other_pairs_Å": {"Cr–Th": 3.87, "Cs–Cr": 3.98}, "lowest_mixture_of_other_formulas": [{"formula": "CsCr3O8", "space_group": "C2/m", "share_of_atoms": 0.5, "formation_energy_eV_per_atom": -1.967, "structure_is_by_analogy": true}, {"formula": "ThO2", "space_group": "Fm-3m", "share_of_atoms": 0.25, "formation_energy_eV_per_atom": -4.293, "structure_is_from": "the Materials Project"}, {"formula": "Cs2Cr2O7", "space_group": "C2/c", "share_of_atoms": 0.229, "formation_energy_eV_per_atom": -1.953, "structure_is_by_analogy": true}, {"formula": "O2", "share_of_atoms": 0.021}], "energy_above_that_mixture_meV_per_atom": 82}, "notes_on_the_results": {"notes": ["The crystal's relaxation began in space group P-3m1 with 12 atoms in the primitive cell, and didn't keep that symmetry.", "Through its 4 O, each Cr shares corners with 3 Th. Through its 6 O, Th shares corners with 6 Cr. That count leaves out Cs.", "The CsCr₃O₈ in the mixture lies 6 meV per atom below a measured form, which is in space group Pnma (COD 1542252).", "Against the structure on which the magnetic orders were first compared, the lowest one's relaxation shifts atoms by up to 0.17 Å.", "Occupations of the d shells' natural orbitals, out of 1 for each spin, with U = 1 eV on Cr: Cr2, 0.45, 0.44 × 2, 0.42 × 2 in both spins; Cr1, majority 0.95, 0.45, 0.43, 0.41, 0.36 and minority 0.39, 0.38, 0.36, 0.32, 0.25.", "The electrons with a U may settle in several states, and this is the lowest that a search found in this cell. The orbitals with a U have less symmetry than the starting structure, and the atoms were free to follow.", "In our tests on oxides of tetravalent or pentavalent Cr, so narrow a gap in r²SCAN with a U was typically a quarter of HSE06's. So it may be several times too narrow, though the only one that we could set against measurement was too wide."]}, "run_times": {"relaxation_and_ground_state": ["The learned potential PET-OMat, first guess at the structure, which DFT may not use (12 atoms): 7 s on 4 vCPUs (Intel Xeon).", "Our DFT code, r²SCAN+U single point, 16 runs (12 atoms): from 12 s (36 k-points, spin-polarised) to 2.4 min (48 k-points, spin-polarised) on 4 vCPUs (Intel Xeon), summing to 14 min.", "Our DFT code, r²SCAN+U single point, 35 runs (spin-polarised): from 10 s (12 atoms, 90 k-points, light settings) to 5.0 min (48 atoms, 36 k-points, light settings) on 16 vCPUs (Intel Xeon), summing to 28 min.", "Our DFT code, r²SCAN+U search for the lowest filling of the orbitals, 4 runs (12 atoms, spin-polarised, light settings): from 2.9 min (16 k-points) to 7.2 min (12 k-points) on 4 vCPUs (Intel Xeon), summing to 18 min.", "Our DFT code, r²SCAN+U search for the lowest filling of the orbitals (48 atoms, 6 k-points, spin-polarised, light settings): 2.5 min on 16 vCPUs (Intel Xeon).", "Our DFT code, r²SCAN+U relaxation, 16 runs: from 29 s (12 atoms, 196 k-points, 5 steps) to 5.2 min (12 atoms, 180 k-points, spin-polarised, 30 steps) on 16 vCPUs (Intel Xeon), summing to 28 min.", "Our DFT code, r²SCAN+U relaxation (48 atoms, 128 k-points, spin-polarised, 41 steps): 87 min on 32 vCPUs (Intel Xeon).", "Our DFT code, r²SCAN+U relaxation, unconverged (12 atoms, 196 k-points, spin-polarised, 30 steps): 14 min on 16 vCPUs (Intel Xeon).", "Our DFT code, r²SCAN+U single point with band energies, 3 runs (48 atoms, spin-polarised): from 84 s (18 k-points, bands at 13 k-points) to 16 min (128 k-points, bands at 68 k-points) on 16 vCPUs (Intel Xeon), summing to 23 min.", "Our DFT code, r²SCAN+U+SOC single point with band energies (48 atoms, 18 k-points, bands at 13 k-points): 7.7 min on 16 vCPUs (Intel Xeon).", "Together these used 76 vCPU-hours."]}}